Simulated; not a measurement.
{"step": "CH3C(N)NCH2O* → CH3C(N)NCHO* + H*", "face": "Cu(111)", "about": "Part of a network of reactions for the thermal atomic layer deposition of Cu on itself. The slab was cut from the crystal at rev-vdW-DF2's lattice (a = 3.608 Å), and is 6.2 Å thick, with its lowest 50% of atoms held. In rev-vdW-DF2's tests of this slab with Cl, CO and an adatom, a finer k-mesh than the energies' moved an energy of adsorption by up to 0.02 eV (1.4%), a wider cell (where the site was the same) by 0.03 eV (2.2%), and more held layers by 0.04 eV (3.0%), where the percentages are of those energies' mean size.", "method": "Plane-wave PAW DFT in our DFT code. rev-vdW-DF2 made the structures and vibrations, from starts that learned potentials proposed, and r²SCAN+rVV10, optB88-vdW and RPBE are single points on those structures. optB88-vdW is close kin to rev-vdW-DF2, so their agreement shows little, and RPBE has no dispersion, so it binds large fragments too weakly. A star marks what is adsorbed. Each fragment is alone in its cell on a clean face, where a film that grows is crowded and rough. Energies are electronic, with no zero-point energy unless they say so. The slab is Cu64, with its lowest 32 atoms held, in a cell of 0.90 nm² by 25 Å, with a dipole correction. Its k-mesh is 2×2 shifted for structures and 4×4 shifted for energies, which are extrapolated from a Gaussian smearing of 0.2 eV. Each energy had a search for lower electronic states. rev-vdW-DF2's also tested for a magnet, and the other methods have spin only where it found one. Wavenumbers are with the slab held still, so by the reduced mass the stretch of a bond to one of its atoms is too low, by up to about half where that atom is much the lighter. Reactants and products are each at their lowest found, and apart, from runs that aren't among those timed here. Atoms count as bonded within 1.22 times the sum of their covalent radii plus 0.1 Å, and hollows of different stacking aren't told apart.", "search": "The learned potential PET-MAD began 18 scans and 40 guesses with the bonds half made, and refined the lowest, which it also tried at 24 other places. Another learned potential climbed from 32 copies of the lowest tops. DFT tried 2 of the lowest paths, and a lower one may exist. Moves between sites and conformers are taken to be faster than the step. One calculator jumped between all these structures, which is the likely cause of any warning on its trajectory's energy.", "known_errors": ["Against 15 barriers of small molecules on Ru, Rh, Ir and NiAl, derived from measurements (three are those of functionals that match molecular beams, one of them RPBE), the mean absolute error was 0.41 eV (46% of the mean size) in rev-vdW-DF2, 0.50 (55%) in r²SCAN+rVV10, 0.35 (39%) in optB88-vdW and 0.16 (18%) in RPBE. On average rev-vdW-DF2 put the 7 from the gas 0.56 eV (77%) too low, the 5 splittings on the surface 0.29 eV (31%) too low and the 3 recombinations 0.28 eV (22%) too high. In rev-vdW-DF2, 29 differences between them of over 0.2 eV (0.87 on average) were 58% off, and 86% had the right sign. So rev-vdW-DF2 missed our pass mark (0.2 eV and 25%, with differences under 50% off and 85% right in sign). RPBE met it. Trends between faces are barely tested. No measured case had a halogen, a precursor or a large ligand, or was on Mo or a silicide.", "A random 162 steps were searched again on PET-MAD alone, about three times as hard and from another seed. In rev-vdW-DF2 its top was over 0.1 eV lower (about 14% of a typical barrier) in 24, and that much higher in 11. Only 10 of the lower ones were converged saddles that lead to the products, and those were at most 0.5 eV lower.", "As a test of the program alone, VASP made r²SCAN+rVV10 single points on the same structures for 1099 steps of smaller fragments without spin. Its barriers differed from our DFT code's by a mean 0.004 eV (0.6% of their mean size), and by at most 0.03."], "outcome": "The top is a saddle that was converged on DFT's forces, with a negative curvature along its mode. DFT relaxations from its two sides gave the structures before and after it. Those could stop at 0.05 eV/Å, so either may be a shelf and no true minimum.", "top_above_the_reactants_eV": {"rev-vdW-DF2": 0.75, "r²SCAN+rVV10": 0.79, "optB88-vdW": 0.79, "RPBE": 0.78, "range": "0.04 eV, 5% of their mean size (0.04 eV without RPBE)"}, "reaction_energy_eV": {"rev-vdW-DF2": -0.37, "r²SCAN+rVV10": -0.39, "optB88-vdW": -0.35, "RPBE": -0.52, "range": "0.17 eV, 42% of their mean size (0.04 eV without RPBE)", "signs": "agree"}, "rates": {"about": "By transition-state theory, at kT/h over the highest in free energy of the top and the two sides, with no tunnelling, diffusion or count of equivalent paths. Where two fragments meet, a constant is per site, and is to be multiplied by both coverages. The adsorbate's atoms vibrate harmonically on a rigid slab, with imaginary modes and those under 50 cm⁻¹ raised to that, which understates the entropy of what is loosely bound.", "°C": [200, 300, 400], "forward": {"rev-vdW-DF2_zero_point_change_to_the_top_eV": -0.17, "rev-vdW-DF2_prefactor_over_the_top_at_300_°C_per_s": "6.5e+12", "log10_rate_constant_per_s": {"rev-vdW-DF2": [6.6, 7.8, 8.6], "r²SCAN+rVV10": [6.2, 7.4, 8.3], "optB88-vdW": [6.2, 7.4, 8.3], "RPBE": [6.3, 7.5, 8.3], "range": [0.4, 0.4, 0.3], "range_without_RPBE": [0.4, 0.4, 0.3]}}, "backward": {"rev-vdW-DF2_zero_point_change_to_the_top_eV": -0.03, "rev-vdW-DF2_prefactor_over_the_top_at_300_°C_per_s": "2.5e+12", "log10_rate_constant_per_s": {"rev-vdW-DF2": [0.8, 2.8, 4.3], "r²SCAN+rVV10": [0.2, 2.4, 3.9], "optB88-vdW": [0.6, 2.7, 4.1], "RPBE": [-1.1, 1.2, 2.9], "range": [1.9, 1.6, 1.4], "range_without_RPBE": [0.6, 0.4, 0.4]}}}, "in_rev-vdW-DF2": {"apart": {"CH3C(N)NCH2O*": "N to 3 Cu; N to 1 Cu; O to 2 Cu", "CH3C(N)NCHO*": "N to 3 Cu; N to 1 Cu; O to 1 Cu", "H*": "H to 3 Cu"}, "along_the_path": {"before": {"eV_against_the_top_on_the_structures_mesh": -0.63, "parting_C8–H10_Å": 1.11, "bonded": "N to 3 Cu; N to 1 Cu; O to 2 Cu"}, "top": {"eV_against_the_top_on_the_structures_mesh": 0.0, "parting_C8–H10_Å": 1.55, "bonded": "C to 1 Cu; N to 3 Cu; N to 1 Cu; H to 1 Cu; O to 1 Cu"}, "after": {"eV_against_the_top_on_the_structures_mesh": -1.17, "parting_C8–H10_Å": 3.62, "bonded": "N to 3 Cu; N to 1 Cu; H to 3 Cu; O to 1 Cu"}}, "at_the_top": {"bonds_to_the_slab_Å": {"C5–Cu(s)": [2.36], "N6–Cu(s)": [1.94, 1.99, 2.05], "N7–Cu(s)": [1.98], "H10–Cu(s)": [1.65], "O11–Cu(s)": [1.98]}, "own_bonds_Å": {"C1–C5": 1.51, "C5–N6": 1.34, "C5–N7": 1.37, "N7–C8": 1.41, "C8–O11": 1.3}, "bader_charge_e": -1.33, "bader_charges_e": {"C1": 0.02, "C5": 0.93, "N6": -1.16, "N7": -1.08, "C8": 1.09, "O11": -1.11}, "work_function_eV": {"clean": 5.02, "with_it": 4.5}, "d_band_centre_of_the_bonded_atoms_when_clean_eV": -2.44, "largest_move_of_a_slab_atom_Å": 0.26, "wavenumbers_cm-1": "921i 72 102 133 175 199 247 277 311 326 459 492 529 578 631 823 885 984 999 1016 1113 1235 1281 1304 1340 1354 1408 1426 1432 2910 2934 2993 3057", "structure_Å": "C1 0.00 0.00 3.27; H2 -0.11 -1.09 3.35; H3 1.07 0.25 3.14; H4 -0.34 0.47 4.20; C5 -0.80 0.50 2.09; N6 -1.45 -0.36 1.31; N7 -0.84 1.84 1.80; C8 0.06 2.77 2.35; H9 0.44 2.55 3.37; H10 1.39 2.35 1.66; O11 -0.10 4.02 2.06; Cu(s) -0.08 0.13 -0.13; Cu(s) -2.80 0.18 0.03; Cu(s) -1.43 -2.05 0.26; Cu(s) -1.51 2.37 0.02; Cu(s) 1.24 2.34 0.02; Cu(s) -0.19 4.58 0.16"}}, "run_times": ["a search for a fragment's poses with the learned potential PET-MAD (75 atoms): 855 s on 16 vCPUs (Intel Xeon).", "a search for a step's saddles with the learned potential PET-MAD (75 atoms): 661 s on 16 vCPUs (Intel Xeon).", "rev-vdW-DF2 search for a saddle and its ends in our DFT code, with the learned potential PET-MAD choosing the steps (75 atoms): 968 s on 16 vCPUs (Intel Xeon).", "rev-vdW-DF2 relaxation of a slab in our DFT code (64 atoms): 33 s on 16 vCPUs (AMD EPYC).", "rev-vdW-DF2 single point on a slab in our DFT code, with a search for lower electronic states, 3 runs (64 to 75 atoms): 22 to 437 s each on 16 vCPUs (AMD EPYC).", "r²SCAN+rVV10 single point on a slab in our DFT code, with a search for lower electronic states, 2 runs (64 to 75 atoms): 191 to 210 s each on 16 vCPUs (AMD EPYC).", "optB88-vdW single point on a slab in our DFT code, with a search for lower electronic states, 2 runs (64 to 75 atoms): 73 to 144 s each on 16 vCPUs (Intel Xeon).", "RPBE single point on a slab in our DFT code, with a search for lower electronic states, 2 runs (64 to 75 atoms): 50 to 103 s each on 16 vCPUs (AMD EPYC, Intel Xeon).", "searches for saddles and their ends with a learned potential, and not DFT (75 atoms): 20 s on one shared H100.", "rev-vdW-DF2 force constants of an adsorbate by finite differences in our DFT code, 2 runs (75 atoms): 575 to 767 s each on 16 vCPUs (AMD EPYC)."]}